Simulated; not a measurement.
{"formula": "C30H24N4", "space_group": "P-1", "property": "electric field gradients and quadrupole couplings", "method": {"name": "r²SCAN+rVV10", "program": "dft", "known_error": "In our tests on 74 crystals, 83 quadrupole couplings of various elements lay typically 10% from the measured ones, and within 25% four times in five, though small ones can be far off."}, "notes": ["The gradients are for atoms at rest. Vzz is the tensor's principal value of largest size. A coupling is the size of eQVzz/h, for the isotope's tabulated quadrupole moment Q (Stone, IAEA, INDC(NDS)-0833, 2021). A site's number counts its element's sites in the structure's order.", "Our tests had no ²H, and no ¹⁴N in a molecule. Where water or a CH₃, NH₃ or NH₄ group turns, a measured coupling is an average, and can be far smaller.", "The remaining notes are on the crystal's structure and ground state.", "In a crystal of molecules, the gap in r²SCAN+rVV10 was typically 35 to 45% narrower than by G₀W₀ in our tests."], "caution": "Some of these results are doubtful; see the notes after them.", "values": {"sites": {"C1": {"Vzz_1e21_V_per_m2": -2.01, "asymmetry": 0.68}, "C2": {"Vzz_1e21_V_per_m2": 2.86, "asymmetry": 0.63}, "C3": {"Vzz_1e21_V_per_m2": 2.76, "asymmetry": 0.21}, "C4": {"Vzz_1e21_V_per_m2": 2.94, "asymmetry": 0.17}, "C5": {"Vzz_1e21_V_per_m2": 2.72, "asymmetry": 0.19}, "C6": {"Vzz_1e21_V_per_m2": -0.74, "asymmetry": 0.99}, "C7": {"Vzz_1e21_V_per_m2": -2.85, "asymmetry": 0.36}, "C8": {"Vzz_1e21_V_per_m2": 3.24, "asymmetry": 0.18}, "C9": {"Vzz_1e21_V_per_m2": 3.08, "asymmetry": 0.21}, "C10": {"Vzz_1e21_V_per_m2": 2.05, "asymmetry": 0.93}, "C11": {"Vzz_1e21_V_per_m2": 0.77, "asymmetry": 0.14}, "C12": {"Vzz_1e21_V_per_m2": 2.63, "asymmetry": 0.23}, "C13": {"Vzz_1e21_V_per_m2": 2.62, "asymmetry": 0.53}, "C14": {"Vzz_1e21_V_per_m2": 2.81, "asymmetry": 0.05}, "C15": {"Vzz_1e21_V_per_m2": 2.48, "asymmetry": 0.48}, "H1": {"Vzz_1e21_V_per_m2": 2.88, "asymmetry": 0.06, "isotope": "2H", "quadrupole_coupling_size_MHz": 0.199, "highest_NQR_line_MHz": 0.152}, "H2": {"Vzz_1e21_V_per_m2": 2.88, "asymmetry": 0.06, "isotope": "2H", "quadrupole_coupling_size_MHz": 0.199, "highest_NQR_line_MHz": 0.152}, "H3": {"Vzz_1e21_V_per_m2": 2.86, "asymmetry": 0.06, "isotope": "2H", "quadrupole_coupling_size_MHz": 0.198, "highest_NQR_line_MHz": 0.151}, "H4": {"Vzz_1e21_V_per_m2": 2.8, "asymmetry": 0.07, "isotope": "2H", "quadrupole_coupling_size_MHz": 0.194, "highest_NQR_line_MHz": 0.149}, "H5": {"Vzz_1e21_V_per_m2": 2.78, "asymmetry": 0.03, "isotope": "2H", "quadrupole_coupling_size_MHz": 0.192, "highest_NQR_line_MHz": 0.145}, "H6": {"Vzz_1e21_V_per_m2": 3.04, "asymmetry": 0.08, "isotope": "2H", "quadrupole_coupling_size_MHz": 0.21, "highest_NQR_line_MHz": 0.162}, "H7": {"Vzz_1e21_V_per_m2": 2.79, "asymmetry": 0.04, "isotope": "2H", "quadrupole_coupling_size_MHz": 0.193, "highest_NQR_line_MHz": 0.147}, "H8": {"Vzz_1e21_V_per_m2": 2.87, "asymmetry": 0.05, "isotope": "2H", "quadrupole_coupling_size_MHz": 0.198, "highest_NQR_line_MHz": 0.151}, "H9": {"Vzz_1e21_V_per_m2": 2.83, "asymmetry": 0.06, "isotope": "2H", "quadrupole_coupling_size_MHz": 0.195, "highest_NQR_line_MHz": 0.15}, "H10": {"Vzz_1e21_V_per_m2": 2.8, "asymmetry": 0.08, "isotope": "2H", "quadrupole_coupling_size_MHz": 0.194, "highest_NQR_line_MHz": 0.149}, "H11": {"Vzz_1e21_V_per_m2": 2.9, "asymmetry": 0.06, "isotope": "2H", "quadrupole_coupling_size_MHz": 0.201, "highest_NQR_line_MHz": 0.153}, "H12": {"Vzz_1e21_V_per_m2": 2.81, "asymmetry": 0.04, "isotope": "2H", "quadrupole_coupling_size_MHz": 0.194, "highest_NQR_line_MHz": 0.148}, "N1": {"Vzz_1e21_V_per_m2": -8.21, "asymmetry": 0.04, "Vzz_axis": "at 88° to its shortest bond (to C)", "isotope": "14N", "quadrupole_coupling_size_MHz": 4.06, "highest_NQR_line_MHz": 3.08}, "N2": {"Vzz_1e21_V_per_m2": -10.1, "asymmetry": 0.36, "Vzz_axis": "at 58° to its shortest bond (to C)", "isotope": "14N", "quadrupole_coupling_size_MHz": 4.97, "highest_NQR_line_MHz": 4.18}}}, "structure": {"cell": {"a": 5.852, "b": 7.015, "c": 13.708, "alpha": 88.73, "beta": 72.75, "gamma": 84.86}, "sites": [["C", "2i", 0.0048, 0.4626, 0.0469], ["C", "2i", 0.0275, 0.9764, 0.2285], ["C", "2i", 0.1048, 0.5135, 0.7199], ["C", "2i", 0.0583, 0.9215, 0.1282], ["C", "2i", 0.1513, 0.5903, 0.6227], ["C", "2i", 0.2187, 0.3442, 0.0322], ["C", "2i", 0.2609, 0.5371, 0.7774], ["C", "2i", 0.2676, 0.8148, 0.0759], ["C", "2i", 0.3524, 0.6917, 0.5805], ["C", "2i", 0.3379, 0.3495, 0.9279], ["C", "2i", 0.3924, 0.7784, 0.4767], ["C", "2i", 0.4636, 0.6356, 0.7366], ["C", "2i", 0.3967, 0.8341, 0.225], ["C", "2i", 0.5084, 0.7117, 0.6387], ["C", "2i", 0.4423, 0.7634, 0.1253], ["H", "2i", 0.0285, 0.5715, 0.5785], ["H", "2i", 0.0813, 0.0398, 0.9077], ["H", "2i", 0.0514, 0.5653, 0.2481], ["H", "2i", 0.1363, 0.9425, 0.7279], ["H", "2i", 0.2585, 0.8982, 0.4776], ["H", "2i", 0.2788, 0.2559, 0.0867], ["H", "2i", 0.3735, 0.6739, 0.4224], ["H", "2i", 0.2954, 0.7667, -0.0016], ["H", "2i", 0.3364, 0.207, 0.3906], ["H", "2i", 0.4682, 0.1924, 0.7353], ["H", "2i", 0.4165, 0.344, 0.2183], ["H", "2i", 0.5705, 0.8299, 0.4478], ["N", "2i", 0.2005, 0.469, 0.8795], ["N", "2i", 0.1954, 0.9367, 0.2759]], "relaxed_in": "r²SCAN+rVV10", "starting_structure": "a measured one from the Crystallography Open Database"}, "ground_state": {"method": "r²SCAN+rVV10", "program": "dft", "energy_above_hull_meV_per_atom": 194, "magnetic_order": "none"}, "notes_on_the_results": {"notes": ["By Löwdin's projections, N1's p orbital along the axis of Vzz holds 1.55 electrons, and the two across it 1.18 each on average; N2's p orbital along the axis of Vzz holds 1.63 electrons, and the two across it 1.13 each on average. These counts move charge from anions to cations, so they compare only between sites with like neighbours, and to about 0.03 electron. In our tests such counts followed large changes of a gradient, but not always those of about 10%.", "Where the asymmetry is near 1, Vzz's sign and axis say little.", "The remaining notes are on the crystal's structure and ground state.", "Its volume ends 7% smaller than in the measured structure from which it began. The calculation leaves out thermal and zero-point expansion."]}, "run_times": {"this_property": ["r²SCAN+rVV10 single point with electric field gradients (58 atoms, 80 k-points): 43 s on 16 vCPUs (Intel Xeon).", "r²SCAN+rVV10 single point (58 atoms, 80 k-points): 58 s on 16 vCPUs (Intel Xeon).", "Together these used 27 vCPU-minutes."]}}